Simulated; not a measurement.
{"formula": "Ti5Co4Zn", "space_group": "P4/mmm", "property": "magnetic moments under pressure", "method": {"name": "r²SCAN, from cells of slightly less and more volume with the shape and atoms relaxed, at 0 K", "program": "dft", "known_error": "In our tests of r²SCAN on three strongly magnetic metals, the net moment's fall with pressure was within 12% of the measured one in two of them, but three times too small in YFe₂, and in 29 crystals whose d ln m/d ln V was 1 or more, another meta-GGA found no magnetic order in half, and typically differed by a factor of two in the rest."}, "notes": ["The remaining notes are on the crystal's structure and ground state.", "r²SCAN puts the magnetic metals Cr, Fe and Co too low in energy beside many of their compounds, so one that has been made can seem unstable, most of all where that element is among its competing phases.", "r²SCAN can give a metal moments that are too large, or that the real one lacks, and can choose the wrong order."], "values": {"log_moment_slope_with_log_volume": 1.76, "hydrostatic_bulk_modulus_GPa": 150}, "structure": {"cell": {"a": 3, "c": 15.26}, "sites": [["Ti", "1a", 0, 0, 0], ["Ti", "2g", 0, 0, 0.1951], ["Ti", "2g", 0, 0, 0.3897], ["Co", "2h", 0.5, 0.5, 0.0973], ["Co", "2h", 0.5, 0.5, 0.2927], ["Zn", "1d", 0.5, 0.5, 0.5]], "relaxed_in": "r²SCAN", "starting_structure": "a calculated one from the Alexandria database"}, "ground_state": {"method": "r²SCAN", "program": "dft", "energy_above_hull_meV_per_atom": 15, "magnetic_order": "antiferromagnetic"}, "notes_on_the_results": {"notes": ["With 2% less and more volume (steps of 0.02 in ln V), and the shape and atoms relaxed, in the same magnetic order, the pressure changes by +3.14 and −2.88 GPa, which is a bulk modulus of 150 GPa. Each 1% of volume changes a by 0.31% and c by 0.38%.", "The integral of the spin density's size, which is 0.82 μB per atom, changes by −3.53% when squeezed and by +3.50% when stretched, so d ln m/d ln V is 1.76."]}, "run_times": {"this_property": ["r²SCAN relaxation in a fixed cell, 7 runs (20 atoms, 324 k-points, spin-polarised): from 34 s (2 steps) to 56 s (4 steps) on 16 vCPUs (AMD EPYC), summing to 5.1 min."]}}